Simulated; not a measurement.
{"formula": "MgPd2", "space_group": "I4/mmm", "property": "relaxed structure and formation energy", "method": {"name": "r²SCAN", "program": "dft", "known_error": "On alloys and other crystals with few anions or none in our tests, it missed measured formation enthalpies by 0.05 eV per atom and volumes by 1.5% on average. Its competing phases and elements may have used any of our builds. Put on one zero, their energies agreed within 0.13 meV per atom in nine of ten, but about one magnetic run in fifty ended in another state."}, "notes": ["A learned potential took the relaxation's first steps, and DFT finished it. No distortion of lower symmetry was looked for, except any that an order of spins or orbitals brings, so the crystal may be unstable against one.", "The hull is built from a list of measured and predicted phases of these elements, in the same method. Most of those were relaxed by a learned potential and then loosely by DFT, which in a few left the potential's cell as it was.", "In our tests the cohesive energies of 22 transition metals missed by 0.4 eV per atom on average, and a compound carries its elements' errors in proportion.", "The states at the Fermi level are averaged over about 0.1 eV.", "The formation energy is relative to hcp Mg and fcc Pd (ferromagnetic in r²SCAN, unlike the real metal; the moments lower that metal by about 10 meV per Pd atom)."], "structure": {"cell": {"a": 2.991, "c": 10.255}, "sites": [["Mg", "2a", 0, 0, 0], ["Pd", "4e", 0, 0, 0.3398]], "relaxed_in": "r²SCAN", "before_relaxation": {"source": "a calculated one from the Alexandria database", "space_group": "I4/mmm", "cell": {"a": 3.037, "c": 10.218}, "sites": [["Mg", "2a", 0, 0, 0], ["Pd", "4e", 0, 0, 0.3402]]}}, "values": {"formation_energy_eV_per_atom": -0.527, "energy_above_hull_meV_per_atom": 60, "cohesive_energy_eV_per_atom": 3.83, "band_gap_eV": 0.0, "states_at_fermi_level_per_eV_per_atom": 0.3, "unenhanced_sommerfeld_coefficient_mJ_per_K2_per_mol_of_atoms": 0.72, "density_g_per_cm3": 8.58, "volume_Å3_per_atom": 15.29, "magnetic_order": "none", "dimensions_of_bonding": 3, "is_polar": false, "nearest_neighbours_Å": {"Mg–Pd": 2.68}, "neighbours": {"Mg": "8 Pd at 2.68 Å and 4 Mg at 2.99 Å [distorted cuboctahedron]", "Pd": "4 Mg at 2.68 Å and 8 Pd (4 at 2.80 and 4 at 2.99 Å)"}, "lowest_mixture_of_other_formulas": [{"formula": "Mg3Pd5", "space_group": "Pbam", "share_of_atoms": 0.667, "formation_energy_eV_per_atom": -0.628, "structure_is_from": "the Materials Project"}, {"formula": "MgPd3", "space_group": "I4/mmm", "share_of_atoms": 0.333, "formation_energy_eV_per_atom": -0.471, "structure_is_from": "the Materials Project"}], "energy_above_that_mixture_meV_per_atom": 48}, "notes_on_the_results": {"notes": ["The crystal lies 60 meV per atom above another structure of this formula, one from the Materials Project in space group Pnma. That structure has a formation energy of −0.587 eV per atom and 15.3 Å³ per atom, and is listed with 12 atoms in its primitive cell. On its own mesh of k-points, that structure's gap is zero in r²SCAN. The Materials Project or the COD lists a sample in that space group.", "The relaxed crystal is itself among the listed phases, one built by analogy with a form of Pd₂Be.", "No lower state came from starting with parallel spins."]}, "run_times": {"relaxation_and_ground_state": ["The learned potential PET-MAD, first guess at the structure, which DFT may not use (3 atoms): 14 s on 4 vCPUs (AMD EPYC).", "r²SCAN single point, 4 runs (3 atoms): from 6 s (243 k-points, spin-polarised) to 8 s (800 k-points, spin-polarised, light settings) on 4 vCPUs (Intel Xeon), summing to 26 s.", "r²SCAN relaxation, 2 runs (3 atoms, 800 k-points): 7 s (2 steps) and 13 s (8 steps) on 4 vCPUs (Intel Xeon).", "r²SCAN relaxation (3 atoms, 4,608 k-points, 9 steps): 12 s on 16 vCPUs (Intel Xeon).", "r²SCAN single point with band energies (3 atoms, 972 k-points, bands at 387 k-points): 12 s on 4 vCPUs (Intel Xeon).", "Together these used 8.0 vCPU-minutes."]}}